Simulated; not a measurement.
{"formula": "Ba3Si2N4", "space_group": "Imma", "property": "relaxed structure and formation energy", "method": {"name": "r²SCAN", "program": "dft", "known_error": "On compounds other than oxides and halides in our tests, it missed measured formation enthalpies by 0.06 eV per atom and volumes by 1.6% on average. Its competing phases and elements may have used any of our builds. Put on one zero, their energies agreed within 0.13 meV per atom in nine of ten, but about one magnetic run in fifty ended in another state."}, "notes": ["A learned potential took the relaxation's first steps, and DFT finished it. No distortion of lower symmetry was looked for, except any that an order of spins or orbitals brings, so the crystal may be unstable against one.", "The hull is built from a list of measured and predicted phases of these elements, in the same method. Most of those were relaxed by a learned potential and then loosely by DFT, which in a few left the potential's cell as it was.", "The states at the Fermi level are averaged over about 0.1 eV.", "A label such as Ba1 counts that element's sites, in the structure's order.", "The formation energy is relative to bcc Ba, diamond Si and N₂ molecules.", "Our list of phases has no other structure of this formula, so none was compared."], "values": {"formation_energy_eV_per_atom": -1.141, "energy_above_hull_meV_per_atom": 79, "cohesive_energy_eV_per_atom": 4.99, "band_gap_eV": 0.0, "states_at_fermi_level_per_eV_per_atom": 0.25, "unenhanced_sommerfeld_coefficient_mJ_per_K2_per_mol_of_atoms": 0.59, "density_g_per_cm3": 4.99, "volume_Å3_per_atom": 19.38, "magnetic_order": "none", "dimensions_of_bonding": 3, "is_polar": false, "nearest_neighbours_Å": {"Si–N": 1.72, "Ba–N": 2.79}, "neighbours": {"Ba1": "6 N (2 at 3.08 and 4 at 3.55 Å, the nearest two 136° apart) and 2 Si at 3.49 Å", "Ba2": "5 N (1 at 2.79 and 4 at 2.88 Å) [2 more N at 3.43 Å]", "Si": "4 N (2 at 1.72, 1 at 1.76 and 1 at 1.79 Å) and 1 Si at 2.41 Å [SiN₄ tetrahedron, angles 94 to 114°]", "N1": "2 Si at 1.72 Å (146° apart) and 6 Ba (2 at 2.88, 2 at 3.43 and 2 at 3.55 Å)", "N2": "2 Si at 1.76 and 1.79 Å (86° apart) and 4 Ba (1 at 2.79, 2 at 2.88 and 1 at 3.08 Å)"}, "shortest_distances_of_other_pairs_Å": {"Ba–Si": 3.22, "Ba–Ba": 3.58}, "lowest_mixture_of_other_formulas": [{"formula": "BaSiN2", "space_group": "Cmce", "share_of_atoms": 0.889, "formation_energy_eV_per_atom": -1.372, "structure_is_from": "the Materials Project"}, {"formula": "Ba", "share_of_atoms": 0.111}], "energy_above_that_mixture_meV_per_atom": 79}, "structure": {"cell": {"a": 5.65, "b": 16.087, "c": 7.677}, "sites": [["Ba", "4e", 0, 0.25, 0.0716], ["Ba", "8h", 0, 0.1067, 0.5658], ["Si", "8h", 0, 0.0353, 0.1388], ["N", "8g", 0.25, 0.0664, 0.25], ["N", "8h", 0, 0.0723, 0.9226]], "relaxed_in": "r²SCAN", "before_relaxation": {"source": "a calculated one from the Alexandria database", "space_group": "Imma", "cell": {"a": 5.7, "b": 16.24, "c": 7.728}, "sites": [["Ba", "4e", 0, 0.25, 0.0703], ["Ba", "8h", 0, 0.108, 0.565], ["Si", "8h", 0, 0.035, 0.1391], ["N", "8g", 0.25, 0.0663, 0.25], ["N", "8h", 0, 0.0723, 0.9227]]}}, "notes_on_the_results": {"notes": ["Through its 6 N, Ba1 shares faces with 2 Si, edges with 8 Ba, and corners with 2 Ba (Ba–N–Ba 100°) and 6 Si. Through its 5 N, Ba2 shares edges with 5 Ba and 3 Si, and corners with 5 Ba (Ba–N–Ba 100 to 158°) and 4 Si. Through its 4 N, Si shares a face with 1 Ba, edges with 3 Ba and 1 Si, and corners with 7 Ba and 2 Si (Si–N–Si 146°).", "No moments survive from a start with parallel spins.", "It has no gap, as the valence and conduction bands overlap, by at least 0.55 eV."]}, "run_times": {"relaxation_and_ground_state": ["The learned potential PET-MAD, first guess at the structure, which DFT may not use (18 atoms): 11 s on 4 vCPUs (AMD EPYC).", "r²SCAN single point, 2 runs (18 atoms): 13 s (120 k-points, light settings) and 27 s (32 k-points, spin-polarised) on 4 vCPUs (AMD EPYC).", "r²SCAN single point, 2 runs (18 atoms): 10 s (243 k-points) and 10 s (120 k-points, spin-polarised, light settings) on 16 vCPUs (AMD EPYC).", "r²SCAN relaxation (18 atoms, 120 k-points, 6 steps): 12 s on 16 vCPUs (AMD EPYC).", "r²SCAN single point with band energies, 4 runs (18 atoms, 135 k-points): from 7 s (bands at 15 k-points) to 35 s (bands at 410 k-points) on 16 vCPUs (AMD EPYC), summing to 66 s.", "Together these used 30 vCPU-minutes."]}}